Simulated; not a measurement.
{"formula": "SrMg2N2", "space_group": "P-3m1", "property": "phonon spectrum", "method": {"name": "harmonic phonons by finite displacements in r²SCAN", "program": "The DFT code for the forces and phonopy 4.13 for the interpolation, with our own scripts for the force constants and sums", "known_error": "In our tests of r²SCAN on insulators without moments, the highest optical frequency at Γ, without any longitudinal shift, was typically 1.3% from the measured one (91 crystals) and the entropy at 298 K 1.2% (62), with nine in ten within about 6 and 4%, but one soft polar mode was 30% too low."}, "notes": ["The force constants are from frozen waves at 8 distinct wavevectors, on a superlattice that is at least 12 Å across.", "The LO–TO splitting is from Born charges and ε∞ found by perturbation theory with r²SCAN.", "The optical frequencies at Γ are without the shift of the longitudinal modes.", "The sums over the modes are given whether or not the crystal survives to each temperature, and leave out anharmonicity and thermal expansion.", "An instability between the calculated wavevectors could be missed, as could a weak one to a uniform strain.", "The Debye temperature is that of a Debye spectrum with the same mean frequency, and can lie far from the usual one, which rests on the sound waves.", "The dispersion's lines are in the reciprocal axes of the conventional cell, and run from Γ up to the wave that doubles the primitive cell. A point with * is interpolated, which is least sure for the lowest branches, and can make a real mode imaginary. At ζ = 0 the longitudinal modes have their shift for that direction.", "The remaining notes are on the crystal's structure and ground state.", "The gap in r²SCAN is typically 20 to 30% too narrow, by our tests."], "values": {"has_imaginary_modes": false, "highest_frequency_cm-1": 604, "optical_frequencies_at_gamma_cm-1": [139, 139, 225, 280, 280, 361, 402, 428, 428, 430, 430, 509], "highest_longitudinal_frequency_at_gamma_cm-1": 604, "frequencies_at_zone_boundary_cm-1": {"A": [90, 90, 126, 126, 160, 209, 273, 273, 380, 421, 421, 438, 438, 511, 572], "L": [105, 106, 171, 198, 266, 267, 323, 354, 376, 408, 419, 427, 443, 510, 516], "M": [111, 115, 161, 194, 264, 293, 348, 354, 369, 415, 415, 421, 426, 492, 537]}, "dispersion_cm-1": {"(ζ, 0, 0)": {"ζ = 0": [0, 0, 0, 139, 164, 225, 280, 280, 361, 402, 428, 430, 430, 509, 604], "ζ = 1/8*": [56, 60, 93, 146, 173, 224, 291, 301, 361, 384, 427, 429, 455, 498, 599], "ζ = 1/4": [92, 102, 145, 168, 208, 235, 316, 327, 363, 388, 422, 428, 467, 479, 583], "ζ = 3/8*": [109, 113, 157, 188, 249, 271, 335, 342, 375, 412, 418, 423, 437, 483, 558], "ζ = 1/2": [111, 115, 161, 194, 264, 293, 348, 354, 369, 415, 415, 421, 426, 492, 537]}, "(ζ, ζ, 0)": {"ζ = 0": [0, 0, 0, 139, 164, 225, 280, 280, 361, 402, 428, 430, 430, 509, 604], "ζ = 1/6*": [88, 118, 149, 186, 224, 234, 327, 336, 365, 392, 427, 429, 460, 476, 574], "ζ = 1/4": [94, 125, 152, 239, 259, 265, 330, 370, 384, 397, 412, 444, 456, 467, 538], "ζ = 1/3*": [89, 141, 141, 259, 274, 274, 346, 346, 394, 404, 404, 445, 478, 478, 503], "ζ = 1/2": [111, 115, 161, 194, 264, 293, 348, 354, 369, 415, 415, 421, 426, 492, 537]}, "(0, 0, ζ)": {"ζ = 0": [0, 0, 0, 139, 139, 280, 280, 292, 361, 428, 428, 430, 430, 509, 572], "ζ = 1/8*": [31, 31, 47, 138, 138, 279, 279, 283, 365, 426, 426, 432, 432, 509, 572], "ζ = 1/4*": [59, 59, 93, 135, 135, 259, 276, 276, 373, 423, 423, 435, 435, 510, 572], "ζ = 3/8*": [80, 80, 129, 129, 135, 230, 274, 274, 378, 422, 422, 437, 437, 511, 572], "ζ = 1/2": [90, 90, 126, 126, 160, 209, 273, 273, 380, 421, 421, 438, 438, 511, 572]}}, "density_of_states": {"bin_width_cm-1": 40, "percent_of_modes": [0, 1, 11, 8, 5, 7, 8, 3, 9, 13, 18, 6, 6, 5, 2, 0]}, "mean_frequency_cm-1": 322, "mean_frequency_by_element_cm-1": {"Sr": 137, "Mg": 324, "N": 411}, "debye_temperature_of_the_mean_frequency_K": 617, "widest_gap_cm-1": 0, "zero_point_energy_meV_per_atom": 59.8, "vibrational_free_energy_meV_per_atom": {"50 K": 60, "100 K": 58, "200 K": 50, "298 K": 33, "600 K": -55, "1000 K": -229}, "vibrational_entropy_J_per_K_mol_atoms": {"50 K": 1.0, "100 K": 4.3, "200 K": 12.5, "298 K": 19.8, "600 K": 35.2, "1000 K": 47.5}, "isochoric_heat_capacity_J_per_K_mol_atoms": {"50 K": 2.5, "100 K": 7.7, "200 K": 16.1, "298 K": 20.1, "600 K": 23.6, "1000 K": 24.4}, "isochoric_specific_heat_at_298_K_J_per_g_K": 0.611, "mean_on_site_force_constant_N_per_m": {"Sr": 115, "Mg": 167, "N": 147}, "rms_displacement_along_one_axis_at_298_K_Å": {"Sr": 0.079, "Mg": 0.074, "N": 0.074}, "rms_displacement_along_one_axis_at_0_K_Å": {"Sr": 0.04, "Mg": 0.05, "N": 0.057}, "rms_displacement_by_axis_at_298_K_Å": {"Sr": {"c": 0.084, "perpendicular to c": 0.077}, "Mg": {"c": 0.071, "perpendicular to c": 0.076}, "N": {"c": 0.077, "perpendicular to c": 0.073}}}, "structure": {"cell": {"a": 3.612, "c": 6.346}, "sites": [["Sr", "1a", 0, 0, 0], ["Mg", "2d", "1/3", "2/3", 0.3694], ["N", "2d", "1/3", "2/3", 0.7195]], "relaxed_in": "r²SCAN", "starting_structure": "a calculated one from the Materials Project"}, "ground_state": {"method": "r²SCAN", "program": "dft", "energy_above_hull_meV_per_atom": 0, "magnetic_order": "none"}, "notes_on_the_results": {"notes": ["The zone's boundary is listed only where a wave doubles the cell. The softest mode there has 98% of its kinetic energy on Sr, and moves the atoms mostly perpendicular to c. Sr moves furthest.", "The spectrum has no gap wider than 6 cm⁻¹."]}, "run_times": {"this_property": ["r²SCAN single point, 7 runs (5 atoms, 576 k-points): 7 to 25 s each on 4 vCPUs (AMD EPYC), summing to 2.3 min.", "r²SCAN single point, 34 runs: from 11 s (10 atoms, 288 k-points) to 26 s (20 atoms, 144 k-points) on 16 vCPUs (AMD EPYC), summing to 9.4 min.", "r²SCAN DFPT permittivity and Born charges with their ground state (5 atoms, 243 k-points, further k-points of its own for the field's response): 14 s on 4 vCPUs (AMD EPYC).", "phonopy, phonon spectrum and thermal properties from given force constants (5 atoms): 2 s on 4 vCPUs (AMD EPYC).", "phonopy, phonon density of states from given force constants (5 atoms): 2 s on 4 vCPUs (AMD EPYC).", "phonopy, phonon dispersion from given force constants (5 atoms): 1 s on 4 vCPUs (AMD EPYC).", "Together these used 2.7 vCPU-hours."]}}